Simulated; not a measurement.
{"property": "adsorption energy", "adsorbate": "RuO4", "adsorbate_name": "ruthenium tetroxide", "adsorbate_formula": "O4Ru", "surface": "bare Mo(110)", "series": ["Adsorption of compounds of Ru on bare Mo(110), changing the ligands", "Adsorption of RuO4 on the close-packed faces of bare metals, changing the metal", "Adsorption of RuO4 on the metals, nitrides and oxides that meet in selective deposition, changing the surface"], "definition": "The energy of the slab with one adsorbate, less those of the relaxed clean slab and the free adsorbate, so that a negative one means binding. It has no zero-point, thermal or spin–orbit term.", "method": "Plane-wave PAW DFT, with a dipole correction and Gaussian smearing of 0.2 eV, extrapolated to none. r²SCAN+rVV10 relaxed the slabs at a cutoff of 570 eV with a Γ-centred 3×3 mesh. rev-vdW-DF2 and vdW-DF2 each relaxed the lowest structure and its references again, with no search of its own (so a looser form may be lower in it) and with the slab scaled to its own lattice, at 510 eV (570 for vdW-DF2). The free adsorbate is in a box, at Γ with 0.01 eV of smearing. The DFT code's cutoffs are the middle of a smooth edge, and its single points have its search for lower electronic states. The slab's runs have no spin, and that with the adsorbate was tested for a magnetic state.", "slab": "The slab was cut from the bulk crystal, with 4 atomic layers. The lowest 2 are held at the bulk's places. Its cell has 64 Mo, and one adsorbate on one side, which is 0.89 per nm².", "search": "The learned potential PET-MAD with D3 and another learned potential proposed poses from 208 starts and 48 further moves. DFT took a few steps in 15 trials, and went on to relax 4. The search was for the whole molecule, and didn't look for its reactions, whose products may lie much lower. Starts were put in contact, so a barrier may lie between the gas and a structure here.", "known_errors": "Against 16 measured energies of NH₃ and small organic molecules on Cu, Ag, Au and Pt, r²SCAN+rVV10 failed our check. It missed them by 0.22 eV on average (31% of their mean), always binding too strongly, and changes between like cases by 0.22 eV (42%). The other methods' errors in the energies were 11% in rev-vdW-DF2, 34% in vdW-DF2 and 55% in RPBE (4 cases). None of those adsorbates had Ru. Against the RPA on its own structures, on Cu, Ru, Mo and TiN, r²SCAN+rVV10 bound molecules more strongly by 0.42 eV on average (44%, in 38 cases), and atoms and radicals by 0.45 eV (12%, in 17). rev-vdW-DF2 did so by 21% and 13%. In 70 random cases, two searches that were at least as thorough as this one differed by over 0.05 eV in five (by up to 1.2 eV, or about 50%), and in a sixth only one of them found a minimum with the molecule whole. So a lower structure is missed in a few per cent or more. In 25 cases, 1.3 to 2 times the area moved the energy by 0.02 eV on average (1%), and 0.19 at most. On ten metallic faces two more held layers moved CO's and O's energies by 0.06 eV on average (2%), and by 0.13 at most.", "doubts": ["Some of these results are doubtful; see the notes after them."], "adsorption_energy_eV": {"r²SCAN+rVV10": -8.13, "rev-vdW-DF2": -7.3, "vdW-DF2": null}, "why_null": {"vdW-DF2": "It didn't keep this form in that functional. It is split into ORu (with no bond to the surface) and 3 × O (bonded to the surface's Mo). Within the adsorbate 3 Ru–O bonds opened."}, "agreement": "The 2 functionals agree on the sign. They span 0.83 eV, or 10% of r²SCAN+rVV10's value.", "lower_product_from_another_start": {"about": "So in r²SCAN+rVV10 the whole adsorbate is at best metastable. The barrier to this wasn't calculated and may be high, and other products may lie lower.", "binding": "It is split into ORu (bonded to the surface's Mo) and 3 × O (bonded to the surface's Mo). Within the adsorbate 3 Ru–O bonds opened.", "energy_from_the_same_zero_eV": {"r²SCAN+rVV10": -13.07, "rev-vdW-DF2": -11.91, "vdW-DF2": null}, "why_null": {"vdW-DF2": "It didn't keep this form in that functional. It is split into Ru (bonded to the surface's Mo) and 4 × O (bonded to the surface's Mo). Within the adsorbate 4 Ru–O bonds opened."}}, "in_r²SCAN+rVV10": {"geometry": {"about": "A bond here is a distance within 0.4 Å of the sum of two covalent radii, or 0.3 Å with H.", "binding": "3 of its O are each bonded to 3 Mo of the surface.", "bonds_to_the_surface": {"adsorbate O (which had bonds to 1 Ru) to surface Mo": {"ang": [2.07, 2.07, 2.08, 2.14, 2.14, 2.16, 2.16, 2.19, 2.19], "bond_index_ICOBI": [0.45, 0.45, 0.41, 0.36, 0.36, 0.38, 0.37, 0.36, 0.36]}}, "height_of_its_lowest_O_over_the_outermost_Mo_ang": 1.33, "its_most_changed_bonds_free_and_adsorbed_ang": {"Ru–O": [[1.682, 2.077], [1.682, 2.077], [1.682, 2.075], [1.682, 1.647]]}, "largest_move_in_the_slab_but_for_H_ang": {"Mo": 0.13}, "shortest_distance_to_its_periodic_images_ang": 8.23}, "parts_of_the_energy_eV": {"straining_the_slab": 0.33, "straining_the_adsorbate": 8.05, "joining_the_two_in_those_shapes": -16.51}, "rVV10's_term_within_the_whole_eV": -0.5, "bader_charges_e": {"net_on_the_adsorbate's_atoms": -2.58, "at_its_closest_bonds_before_and_after": {"adsorbate O (which had bonds to 1 Ru)": [-0.61, -1.14], "surface Mo": [-0.07, 0.28]}}, "dipole_of_the_free_adsorbate_debye": 0.0, "work_function_clean_and_covered_eV": [4.74, 4.97], "d_band_centre_of_the_clean_site_from_the_fermi_level_eV": {"Mo": -0.22}, "vibrations": {"about": "Harmonic and unscaled. The slab is fixed but for atoms bonded to the adsorbate (unless 6.5 or more times as heavy as their partner), so some modes are partly the slab's. The zero-point change is with all of it fixed. The adsorbed list has only modes with over 12% of their kinetic energy on the adsorbate. Modes against the surface are rough, and those under 100 cm⁻¹ aren't listed.", "free_per_cm": [987, 986, 986, 966, 363, 363, 363, 336, 336], "adsorbed_per_cm": [970, 515, 499, 487, 447, 422, 404, 357, 347, 323, 242, 209, 206, 199, 181, 177, 173, 157, 151, 139, 124, 117], "change_of_zero_point_energy_on_adsorption_eV": -0.02}, "structure": {"about": "In Å, from the slab's nearest atom, with z along the outward normal.", "cell_ang": [[10.891, 0.0, 0.0], [-3.63, 10.268, 0.0], [0.0, 0.0, 24.0]], "adsorbate": ["Ru 2.72 -0.02 2.66", "O 1.37 -0.83 1.31", "O 4.03 -0.94 1.34", "O 3.04 1.53 1.31", "O 2.66 0.03 4.31"], "nearest_atoms_of_the_slab": ["Mo 0.00 0.00 0.00", "Mo 1.80 2.54 0.00", "Mo 2.80 -0.07 -0.09", "Mo 3.79 -2.65 0.04", "Mo 5.56 -0.15 0.04", "Mo 4.56 2.44 0.05", "Mo 1.02 -2.57 0.05", "Mo 6.48 -2.67 -0.03", "Mo 4.60 -1.34 -2.15", "Mo 1.86 -1.37 -2.18", "Mo 3.71 1.25 -2.18", "Mo 3.70 5.06 -0.04", "Mo -1.74 -2.63 -0.04"]}}, "as_the_other_functionals_relaxed_it": {"rev-vdW-DF2": {"lattice_longer_by_percent": 0.1, "bond_from_its_O_to_Mo_ang": 2.08}}, "orbital_levels_from_the_vacuum_eV": {"about": "An empty level within 1.2 eV of the vacuum is left out.", "r²SCAN+rVV10": {"free_adsorbate": {"highest_filled": -9.23, "lowest_empty": -5.73}}}, "notes_on_the_results": {"doubts": ["It counts as whole, but has 3 Ru–O bonds stretched by over 18%, and so has gone part of the way to a reaction."]}, "runs_below": "They are those on the slab with its adsorbate, and any that ran out of memory. The references' had like inputs, and are left out with their warnings. The first steps were stopped after six on purpose, which the DFT code can call a failure.", "run_times": ["relaxations with a learned potential, and not DFT (69 atoms): 47 s on one shared H100.", "search for poses with the learned potential PET-MAD-S 1.6.0 and D3 (69 atoms): 958 s on 16 vCPUs (AMD EPYC).", "r²SCAN+rVV10 first steps from several poses in the DFT code, 4 runs (69 atoms): 755 to 1,278 s each on 8 vCPUs (AMD EPYC).", "r²SCAN+rVV10 relaxation (69 atoms): 922 s on 8 vCPUs (AMD EPYC).", "r²SCAN+rVV10 forces at displaced structures, for vibrations, in the DFT code (69 atoms): 9,537 s on 8 vCPUs (AMD EPYC).", "r²SCAN+rVV10 single point (69 atoms): 624 s on 16 vCPUs (AMD EPYC).", "r²SCAN+rVV10 single point (69 atoms): 327 s on 8 vCPUs (AMD EPYC).", "rev-vdW-DF2 relaxation, 2 runs (69 atoms): 222 to 254 s each on 8 vCPUs (AMD EPYC).", "rev-vdW-DF2 single point, 2 runs (69 atoms): 110 to 118 s each on 8 vCPUs (AMD EPYC).", "vdW-DF2 relaxation, 2 runs (69 atoms): 318 to 340 s each on 8 vCPUs (AMD EPYC).", "vdW-DF2 single point, 2 runs (69 atoms): 86 to 92 s each on 8 vCPUs (AMD EPYC)."]}